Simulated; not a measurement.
{"formula": "La2Ge3Si", "space_group": "Imm2", "property": "relaxed structure and formation energy", "method": {"name": "r²SCAN", "program": "dft", "known_error": "On alloys and other crystals with few anions or none in our tests, it missed measured formation enthalpies by 0.05 eV per atom and volumes by 1.5% on average. Its competing phases and elements may have used any of our builds. Put on one zero, their energies agreed within 0.13 meV per atom in nine of ten, but about one magnetic run in fifty ended in another state."}, "notes": ["A learned potential took the relaxation's first steps, and DFT finished it. No distortion of lower symmetry was looked for, except any that an order of spins or orbitals brings, so the crystal may be unstable against one.", "The hull is built from a list of measured and predicted phases of these elements, in the same method. Most of those were relaxed by a learned potential and then loosely by DFT, which in a few left the potential's cell as it was.", "The states at the Fermi level are averaged over about 0.1 eV.", "A label such as La1 counts that element's sites, in the structure's order.", "The formation energy is relative to double hcp La, diamond Ge and diamond Si.", "Our list of phases has no other structure of this formula, so none was compared."], "structure": {"cell": {"a": 4.319, "b": 4.33, "c": 15.114}, "sites": [["La", "2a", 0, 0, 0], ["La", "2b", 0, 0.5, 0.2507], ["Ge", "2a", 0, 0, 0.4126], ["Ge", "2a", 0, 0, 0.5827], ["Ge", "2b", 0, 0.5, 0.673], ["Si", "2b", 0, 0.5, 0.8342]], "relaxed_in": "r²SCAN", "before_relaxation": {"source": "a calculated one from the Open Quantum Materials Database", "space_group": "Imm2", "cell": {"a": 4.298, "b": 4.359, "c": 15.137}, "sites": [["La", "2a", 0, 0, 0], ["La", "2b", 0, 0.5, 0.2534], ["Ge", "2a", 0, 0, 0.4151], ["Ge", "2a", 0, 0, 0.5852], ["Ge", "2b", 0, 0.5, 0.6726], ["Si", "2b", 0, 0.5, 0.8349]]}}, "values": {"formation_energy_eV_per_atom": -0.725, "energy_above_hull_meV_per_atom": 30, "cohesive_energy_eV_per_atom": 4.75, "band_gap_eV": 0.0, "states_at_fermi_level_per_eV_per_atom": 0.43, "unenhanced_sommerfeld_coefficient_mJ_per_K2_per_mol_of_atoms": 1.01, "density_g_per_cm3": 6.15, "volume_Å3_per_atom": 23.55, "magnetic_order": "none", "dimensions_of_bonding": 3, "is_polar": true, "nearest_neighbours_Å": {"Ge–Si": 2.44, "Ge–Ge": 2.56, "La–Ge": 3.27}, "neighbours": {"La1": "10 Ge (4 at 3.30, 4 at 3.33 and 2 at 3.39 Å) and 2 Si at 3.31 Å", "La2": "8 Ge (2 at 3.27, 4 at 3.28 and 2 at 3.33 Å) and 4 Si at 3.31 Å", "Ge1": "2 Si at 2.46 Å, 1 Ge at 2.57 Å and 6 La (2 at 3.27 and 4 at 3.33 Å)", "Ge2": "3 Ge (2 at 2.56 and 1 at 2.57 Å) and 6 La (4 at 3.30 and 2 at 3.33 Å)", "Ge3": "1 Si at 2.44 Å, 2 Ge at 2.56 Å and 6 La (4 at 3.28 and 2 at 3.39 Å)", "Si": "3 Ge (1 at 2.44 and 2 at 2.46 Å) and 6 La at 3.31 Å"}, "lowest_mixture_of_other_formulas": [{"formula": "La3Ge5", "space_group": "Fdd2", "share_of_atoms": 0.8, "formation_energy_eV_per_atom": -0.855, "structure_is_from": "the Materials Project"}, {"formula": "LaSi2", "space_group": "I4_1/amd", "share_of_atoms": 0.1, "formation_energy_eV_per_atom": -0.705, "structure_is_from": "the Materials Project"}, {"formula": "Si", "share_of_atoms": 0.1}], "energy_above_that_mixture_meV_per_atom": 30}, "notes_on_the_results": {"notes": ["The relaxed crystal is itself among the listed phases, one from OQMD.", "No lower state came from starting with parallel spins."]}, "run_times": {"relaxation_and_ground_state": ["The learned potential PET-MAD, first guess at the structure, which DFT may not use (6 atoms): 14 s on 4 vCPUs (Intel Xeon).", "r²SCAN single point, 5 runs (6 atoms): from 8 s (243 k-points, light settings) to 20 s (720 k-points) on 4 vCPUs (AMD EPYC), summing to 71 s.", "r²SCAN relaxation (6 atoms, 288 k-points, 8 steps): 31 s on 4 vCPUs (AMD EPYC).", "r²SCAN single point with band energies (6 atoms, 336 k-points, bands at 296 k-points): 12 s on 16 vCPUs (AMD EPYC).", "Together these used 11 vCPU-minutes."]}}